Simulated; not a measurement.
{"formula": "C15H18F2O4", "space_group": "P2_1", "property": "Bader charges", "method": {"name": "r²SCAN+rVV10, with Bader's analysis of the density", "program": "our DFT code", "known_error": "In our tests on over 100 crystals, our DFT code's and VASP's mean charges of an element differed by 0.01 e in the median, and by about 0.3 e at most, in perchlorates, where our DFT code's match a calculation with all the electrons."}, "notes": ["Sites are numbered by element in the order of the structure's list, and are given only where an element's atoms differ by 0.05 e or more.", "A Bader charge is not an oxidation state: in a salt it's usually smaller, and in an alloy it also counts how the atoms share the space.", "Our own script averages the atoms' charges, and gives any maximum of the density on a bond between two like atoms of a non-metal or metalloid to those atoms.", "The remaining notes are on the crystal's structure and ground state.", "In a crystal of molecules, the gap in r²SCAN+rVV10 was typically 35 to 45% narrower than by G₀W₀ in our tests."], "structure": {"cell": {"a": 10.237, "b": 6.523, "c": 10.789, "beta": 112.77}, "sites": [["C", "2a", 0.0197, 0, 0.338], ["C", "2a", 0.0873, 0.8143, 0.425], ["C", "2a", 0.1018, 0.77, 0.0042], ["C", "2a", 0.1185, 0.1849, 0.3838], ["C", "2a", 0.1929, 0.0007, 0.8688], ["C", "2a", 0.1997, 0.813, 0.9337], ["C", "2a", 0.2402, 0.7816, 0.4412], ["C", "2a", 0.2587, 0.8886, 0.2165], ["C", "2a", 0.2659, 0.7155, 0.316], ["C", "2a", 0.2733, 0.1367, 0.4131], ["C", "2a", 0.2859, 0.0429, 0.8066], ["C", "2a", 0.302, 0.6701, 0.9365], ["C", "2a", 0.308, 0.094, 0.2882], ["C", "2a", 0.3877, 0.8987, 0.8093], ["C", "2a", 0.3958, 0.7126, 0.8747], ["H", "2a", -0.004, 0.9665, 0.2325], ["H", "2a", -0.0093, 0.7893, 0.9382], ["H", "2a", 0.0257, 0.6748, 0.3853], ["H", "2a", 0.0813, 0.5374, 0.6547], ["H", "2a", 0.0824, 0.3106, 0.3115], ["H", "2a", 0.0907, 0.838, 0.5266], ["H", "2a", 0.1205, 0.2418, 0.4798], ["H", "2a", 0.1152, 0.1142, 0.8692], ["H", "2a", 0.1154, 0.6113, 0.0407], ["H", "2a", 0.1866, 0.6001, 0.2609], ["H", "2a", 0.2804, 0.1885, 0.7559], ["H", "2a", 0.2877, 0.6637, 0.5172], ["H", "2a", 0.309, 0.5251, 0.9883], ["H", "2a", 0.3363, 0.8505, 0.173], ["H", "2a", 0.4034, 0.5017, 0.4029], ["H", "2a", 0.4499, 0.2473, 0.5433], ["H", "2a", 0.4597, 0.9329, 0.7605], ["H", "2a", 0.4757, 0.6008, 0.8786], ["O", "2a", 0.1232, 0.9098, 0.1136], ["O", "2a", 0.3214, 0.9628, 0.4971], ["O", "2a", 0.3549, 0.3013, 0.4843], ["O", "2a", 0.4038, 0.6298, 0.355], ["F", "2a", 0.2616, 0.2525, 0.1987], ["F", "2a", 0.4533, 0.0946, 0.3324]], "relaxed_in": "r²SCAN+rVV10", "starting_structure": "a measured one from the Crystallography Open Database"}, "values": {"mean_charges_e": {"C": 0.27, "H": 0.11, "O": -1.15, "F": -0.68}, "charges_of_unlike_sites_e": {"C1": 0.01, "C2": 0.01, "C3": 0.48, "C4": 0.0, "C5": -0.06, "C6": -0.03, "C7": 0.47, "C8": 0.55, "C9": 0.51, "C10": 1.09, "C11": -0.04, "C12": -0.05, "C13": 1.13, "C14": -0.03, "C15": -0.04, "H1": 0.04, "H2": 0.06, "H3": 0.01, "H4": 0.01, "H5": 0.02, "H6": 0.01, "H7": 0.03, "H8": 0.04, "H9": 0.02, "H10": 0.03, "H11": 0.05, "H12": 0.07, "H13": 0.05, "H14": 0.08, "H15": 0.63, "H16": 0.65, "H17": 0.09, "H18": 0.06, "O1": -1.11, "O2": -1.1, "O3": -1.2, "O4": -1.17}, "mean_basin_volumes_Å3": {"C": 8.7, "H": 6.2, "O": 13.4, "F": 14.3}}, "ground_state": {"method": "r²SCAN+rVV10", "program": "our DFT code", "energy_above_hull_meV_per_atom": 209, "magnetic_order": "none"}, "notes_on_the_results": {"notes": ["The basins leave out 3% of the cell, where the density is under 0.001 electrons per bohr³.", "The remaining notes are on the crystal's structure and ground state.", "Its volume ends 5% smaller than in the measured structure from which it began. The calculation leaves out thermal and zero-point expansion."]}, "run_times": {"this_property": ["Our DFT code, r²SCAN+rVV10 single point with Bader charges (78 atoms, 60 k-points): 67 s on 16 vCPUs (Intel Xeon)."]}}